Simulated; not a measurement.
{"film": "amorphous ZrO₂", "gas": "HBr", "bond": "Zr–O", "reaction": "Zr–O + HBr → Zr–Br + H–O", "method": "Plane-wave PAW DFT in VASP 6.6.1, at Γ, in fixed periodic cells with one molecule and no spin. The learned potential PET-MAD, with D3(BJ), proposed paths from each bond's roomiest sides, chose the bonds that DFT repeats, and chose the optimiser's steps. r²SCAN+rVV10 converged every minimum and saddle on its own forces at 400 eV, and relaxed down both sides of each saddle. Vibrations, and the energies that an outcome or a doubt quotes, are also at those settings. The other energies are single points at those structures, at 600 eV and with harder PAW datasets for most non-metals, in r²SCAN+rVV10, r²SCAN, rev-vdW-DF2 and PBE0-D3(BJ), of which the last three may prefer other structures. The top and the products were also tried as a triplet and with opposed spins, in r²SCAN+rVV10.", "cells": "The film is modelled by 6 periodic cells, with no surface, which were chosen from 12 for a low energy and a wide gap. First the learned potential PET-MAD-S 1.6 quenched them from the melt at a median of about 70 K/ps, with springs to keep hot anions from pairing. r²SCAN, in an earlier build of our DFT code, then aged each by keeping whichever of over 100 local disturbances lowered it, and r²SCAN+rVV10 relaxed it to zero stress. This record uses 3 of them, with their atoms relaxed again in VASP.", "atoms_in_a_cell": {"O": 72, "Zr": 36}, "check_against_measurements": "These reactions missed our check against the literature, which is thin, and covers only H₂O and H₂ at Si–O, Ge–O, Si–Si and Si–N. With zero-point energies, r²SCAN+rVV10's lowest energies of reaction were 0.5 to 1.6 eV under four measured enthalpies, in silica, a sodium silicate and amorphous silicon, with one sign right. That mean error of 1.1 eV, or 530% of their size, misses both our first mark of 35% and the looser 0.3 eV that replaced it. Looking afterwards, we found each measured value between our lowest and typical ones, so these quickly made cells' most strained bonds are probably weaker than those that such measurements see. Only two of three measured orders were right, as H₂ came out harder to free from silicon than from its nitride. Two barriers met their mark of 25% on average, which says little: H₂'s release from silicon was 36% too high, and SiO₂'s typical barrier for H₂O matched a value that a model only extrapolates from the growth of cracks.", "known_errors": "In 14 such reactions of small molecules, all four functionals put the top too low against CCSD(T), by 0.16 to 0.23 eV on average (12 to 18%). So their agreement doesn't bound the error, and a rate may be 10³ to 10⁴ times too high at 25 °C, though tunnelling would raise the true one. Their energies of reaction were 0.03 to 0.05 eV off (4 to 8%). At 26 bonds in films, none of them a sulphide or selenide, our second DFT code agreed in r²SCAN+rVV10 to about 0.01 eV (1 to 2%). So did a 2×2×2 mesh, but for In₂O₃ and silicon's Si–Si, where it was 0.05 to 0.08 eV higher (3 to 13%). The search can miss the molecule's lowest pose near a bond, which leaves a barrier too low. The rest is by the learned potential. In a cell twice as wide, tops moved by 0.05 eV on average (3%) and products by 0.08 eV (13%), mostly down. The choice of random bonds leaves a typical value unsure by about 0.2 eV (11% of a top, and 27% of an energy of reaction), and a lowest value depends on these cells' few most strained bonds. The search is less sure in a film with a metal. In three of six such cases, twice the effort found a top or products 0.3 to 0.4 eV lower (about half the lowest values' mean size). It moved medians by up to 0.4 eV (45% of their mean size) for H₂O, and by up to 1.9 eV (160%) for HBr in Al₂O₃, so a large molecule's typical values in a dense film mean little.", "definitions": "The molecule H–Y splits across one of the film's bonds M–X, to give M–Y and X–H. Here M is Zr, X is O, and Y is the molecule's Br. At a metal, Y usually ends among several cations, of which M is only one and needn't be the nearest, so a film's different bonds can give much the same products. Energies over the free gas include the strain of making room in a cell of fixed volume, which a surface would spare, and which can outweigh the bonds' own energies in a dense film or for a large molecule. The molecule reacts alone, inside the film. A second molecule, a surface, a charge or a radical can lower the barrier greatly. Other reactions, as where H goes to an atom that isn't bonded to M, weren't searched, and may be easier or end lower. These products too may lie lower once they have moved further apart. The top is the path's highest saddle, and the barrier counts from the lowest minimum found before it, which is usually the intact molecule near the bond or bound to M. Its way through the film to that minimum isn't included, and may be the slower step. The potential also proposed other forms of the molecule and of the products near the path's two ends, and the ways between those and the path weren't followed. The energy of reaction is that of the products' lowest form found. Where the film relaxed lower once the gas was taken away, energies count from that. Rates are for one bond, by harmonic transition-state theory, with no tunnelling or back reaction. Only the molecule, M, X and X's own H vibrate, none more softly than 60 cm⁻¹. A prefactor goes with the barrier as given, and so holds the zero-point term. The rate at 1 bar is the rate once there times the chance that a molecule is there, in equilibrium with an ideal gas, and free energies have each gas at 1 bar. The film needn't last at these temperatures.", "search": "The cells have 702 such bonds. The potential searched 24 at random, and 24 more whose tops or products were their cell's lowest in a quicker look at the rest. At the random ones it found the molecule falling apart once it was put there at 11, the molecule splitting at another bond first at 9, a saddle at 2 and products that didn't last at 2. Those counts aren't DFT's.", "summary_eV": {"the lowest top over the free gas": {"r²SCAN+rVV10": 1.22, "r²SCAN": 1.71, "rev-vdW-DF2": 1.27, "PBE0-D3(BJ)": 1.12, "note": "Of the 6 bonds studied, the molecule falls apart with no barrier once it's put there at 3 and falls apart from a start with the bond already open at 1. The lowest start from which it falls apart lies about 1.2 eV over the free gas, in r²SCAN+rVV10. By the potential, the molecule splits at another bond first at 9 of 24 random bonds, so it may have easier ways to react."}, "the barrier at the bond with the lowest top": {"r²SCAN+rVV10": 0.05, "r²SCAN": 0.05, "rev-vdW-DF2": 0.06, "PBE0-D3(BJ)": 0.07, "note": "Of the 6 bonds studied, the molecule falls apart with no barrier once it's put there at 3 and falls apart from a start with the bond already open at 1. By the potential, the molecule splits at another bond first at 9 of 24 random bonds, so it may have easier ways to react."}, "the lowest energy of reaction": {"r²SCAN+rVV10": -0.49, "r²SCAN": -0.02, "rev-vdW-DF2": -0.26, "PBE0-D3(BJ)": -0.74, "note": "M and X stay bonded."}, "a typical top over the free gas": {"note": "Of the 3 typical bonds studied, the molecule falls apart with no barrier once it's put there at 1 and falls apart from a start with the bond already open at 1."}, "a typical barrier": {"note": "None is given at a metal, where it would mostly measure dragging a bound molecule from another cation to a crowded bond."}, "a typical energy of reaction": {"r²SCAN+rVV10": 1.83, "r²SCAN": 2.3, "rev-vdW-DF2": 1.93, "PBE0-D3(BJ)": 1.53, "note": "It's over 3 bonds. The potential found a path of this reaction's own at only 13 of 24 random bonds. M and X stay bonded at 2 of them. A doubt at one of them: With the gas taken from the path's start, the film relaxes to a form 1.30 eV over its first, so energies over the bare film may be too high by as much."}}, "methods_agree_on": {"the sign of the lowest energy of reaction": true, "the sign of a typical energy of reaction": true, "the order of the bonds' tops": true, "the order of their energies of reaction": true}, "bonds": [{"cell": 1, "atoms_M_and_X": [73, 4], "chosen_for": "being typical", "outcome": "Once put beside the bond, the molecule falls apart with no barrier. It was let go from a structure that the potential had relaxed with the molecule held together, which is no minimum, and which r²SCAN+rVV10 at 400 eV puts about 4.1 eV over the free gas. M and X stay bonded in the products.", "over_the_free_gas_and_the_bare_film_eV": {"products": {"r²SCAN+rVV10": 2.04, "r²SCAN": 2.49, "rev-vdW-DF2": 2.19, "PBE0-D3(BJ)": 1.62}}, "r²SCAN+rVV10": {"zero-point_energies_to_add_eV": {"products": 0.18}, "bare_film": {"M's_neighbours_Å": "O 2.05, O 2.08, O 2.12, O 2.15, O 2.19, O 2.30, O 2.42", "X's_neighbours_Å": "Zr 2.05, Zr 2.14, Zr 2.18", "angles_at_X_from_M_degrees": [98, 140], "distances_Å": {"M–X": 2.05}, "Bader_charges": {"M": 2.67, "X": -1.34}, "gap_at_Γ_eV": {"r²SCAN+rVV10": 4.07, "PBE0-D3(BJ)": 5.95}}, "products": {"distances_Å": {"M–X": 2.23, "M–Y": 2.68, "Y–H": 2.61, "X–H": 0.99}, "Bader_charges": {"M": 2.62, "X": -1.36, "Y": -0.63, "H": 0.61}, "Y's_neighbours_Å": "Zr 2.68, Zr 2.70, Zr 2.97, Zr 2.99, Zr 3.17, Zr 3.32, Zr 3.38", "other_bonds_changed": {"made": {"O–Zr": 1, "Zr–Br(Y)": 4}, "parted": {"O–Zr(M)": 1, "O–Zr": 1}}, "gap_at_Γ_eV": {"r²SCAN+rVV10": 3.62, "PBE0-D3(BJ)": 5.44}}, "atoms_about_M_in_the_products_Å": "Zr(M) 0.00 0.00 0.00; O 1.33 0.74 -1.28; O -0.30 1.40 1.45; O -1.20 1.20 -1.19; O(X) -0.42 -2.08 -0.68; O -2.17 -0.31 0.45; O 2.14 -0.52 0.76; H(H) 0.01 -2.66 0.00; Br(Y) -0.12 -1.40 2.28; Zr -2.69 -2.34 0.29; Zr -2.58 0.24 2.49; O 1.91 -2.50 -2.19; Zr 2.65 -2.34 1.62; O 1.19 -3.79 1.13; O -3.00 -1.77 2.24; Zr 0.20 -3.56 -2.31; O -1.36 0.08 4.24; O -1.80 -3.90 1.20; O -2.81 -3.52 -1.50; O 2.14 -2.33 3.61; Zr -0.48 -4.04 2.65; O -0.43 -4.84 -0.77; O -0.63 -2.88 4.65", "rates": {"25 °C": {"free_energy_of_reaction_eV": 2.7}, "400 °C": {"free_energy_of_reaction_eV": 3.34}, "900 °C": {"free_energy_of_reaction_eV": 4.16}}}, "doubts": ["Some of these results are doubtful; see the notes after them."], "notes_on_the_results": {"doubts": ["With the gas taken from the path's start, the film relaxes to a form 1.30 eV over its first, so energies over the bare film may be too high by as much."]}}, {"cell": 1, "atoms_M_and_X": [88, 14], "chosen_for": "being typical", "outcome": "With the bond already open, the molecule falls apart. It was let go from a structure that the potential had relaxed with the molecule held together, which is no minimum, and which r²SCAN+rVV10 at 400 eV puts about 3.9 eV over the free gas. ", "over_the_free_gas_and_the_bare_film_eV": {"products": {"r²SCAN+rVV10": 1.85, "r²SCAN": 2.32, "rev-vdW-DF2": 1.92, "PBE0-D3(BJ)": 1.55}}, "r²SCAN+rVV10": {"zero-point_energies_to_add_eV": {"products": 0.19}, "bare_film": {"M's_neighbours_Å": "O 1.95, O 2.09, O 2.10, O 2.11, O 2.18, O 2.38", "X's_neighbours_Å": "Zr 2.14, Zr 2.30, Zr 2.38, Zr 2.50", "angles_at_X_from_M_degrees": [86, 92, 92], "distances_Å": {"M–X": 2.38}, "Bader_charges": {"M": 2.6, "X": -1.36}, "gap_at_Γ_eV": {"r²SCAN+rVV10": 4.07, "PBE0-D3(BJ)": 5.95}}, "products": {"distances_Å": {"M–X": 3.28, "M–Y": 2.74, "Y–H": 2.57, "X–H": 0.97}, "Bader_charges": {"M": 2.59, "X": -1.31, "Y": -0.57, "H": 0.58}, "Y's_neighbours_Å": "Zr 2.66, Zr 2.70, Zr 2.74, Zr 2.85", "other_bonds_changed": {"made": {"O(X)–Zr": 1, "O–Zr": 1, "Zr–Br(Y)": 3}, "parted": {"O(X)–Zr": 1}}, "gap_at_Γ_eV": {"r²SCAN+rVV10": 3.37, "PBE0-D3(BJ)": 5.12}}, "atoms_about_M_in_the_products_Å": "Zr(M) 0.00 0.00 0.00; O 0.66 -1.76 0.76; O -1.97 0.24 0.51; O -0.33 -1.10 -1.71; O 0.30 2.03 0.48; O 1.93 0.45 -0.98; O -1.02 1.53 -1.74; Br(Y) 0.27 0.22 2.72; O(X) 2.79 0.51 1.65; Zr 2.58 2.18 -0.06; Zr 2.10 -1.66 2.25; Zr -2.57 0.05 2.53; Zr 0.13 2.90 2.37; H(H) 2.73 0.94 2.52; O -1.50 2.07 3.37; O 3.90 -1.60 0.98; O 2.17 3.61 1.47; O -1.63 -0.88 4.10; O 0.76 -2.50 3.80; O 1.46 2.62 4.00; O 4.65 1.90 0.69; O 2.13 -0.37 4.63; Zr 5.06 0.07 1.53; O 4.60 0.16 3.51; O 4.00 2.51 4.45", "rates": {"25 °C": {"free_energy_of_reaction_eV": 2.53}, "400 °C": {"free_energy_of_reaction_eV": 3.17}, "900 °C": {"free_energy_of_reaction_eV": 4.01}}}}, {"cell": 1, "atoms_M_and_X": [108, 46], "chosen_for": "being typical", "outcome": "The path has one saddle. The products' lowest form is 1.95 eV under the path's own end. M and X stay bonded in the products.", "over_the_free_gas_and_the_bare_film_eV": {"before the top": {"r²SCAN+rVV10": 4.07, "r²SCAN": 4.54, "rev-vdW-DF2": 4.01, "PBE0-D3(BJ)": 3.82}, "top": {"r²SCAN+rVV10": 4.23, "r²SCAN": 4.69, "rev-vdW-DF2": 4.19, "PBE0-D3(BJ)": 3.96}, "products": {"r²SCAN+rVV10": 1.58, "r²SCAN": 2.08, "rev-vdW-DF2": 1.67, "PBE0-D3(BJ)": 1.43}}, "barrier_eV": {"r²SCAN+rVV10": 0.16, "r²SCAN": 0.15, "rev-vdW-DF2": 0.18, "PBE0-D3(BJ)": 0.14}, "r²SCAN+rVV10": {"zero-point_energies_to_add_eV": {"before the top": 0.1, "top": 0.08, "products": 0.17}, "top's_imaginary_wavenumber_with_the_rest_of_the_film_held_per_cm": 114, "bare_film": {"M's_neighbours_Å": "O 2.06, O 2.08, O 2.12, O 2.18, O 2.19, O 2.19, O 2.20", "X's_neighbours_Å": "Zr 2.01, Zr 2.12, Zr 2.18", "angles_at_X_from_M_degrees": [102, 103], "distances_Å": {"M–X": 2.18}, "Bader_charges": {"M": 2.66, "X": -1.29}, "gap_at_Γ_eV": {"r²SCAN+rVV10": 4.07, "PBE0-D3(BJ)": 5.95}}, "before the top": {"distances_Å": {"M–X": 2.11, "M–Y": 3.02, "Y–H": 1.46, "X–H": 2.43}, "Bader_charges": {"M": 2.64, "X": -1.29, "Y": -0.11, "H": 0.02}, "Y's_neighbours_Å": "H 1.46, Zr 2.78, Zr 2.98, Zr 3.02, Zr 3.34, Zr 3.36, Zr 3.41", "other_bonds_changed": {"made": {"O–Zr": 2, "Zr–Br(Y)": 2}}, "gap_at_Γ_eV": {"r²SCAN+rVV10": 3.9, "PBE0-D3(BJ)": 5.77}}, "top": {"distances_Å": {"M–X": 2.13, "M–Y": 2.92, "Y–H": 1.51, "X–H": 1.65}, "Bader_charges": {"M": 2.63, "X": -1.25, "Y": -0.25, "H": 0.12}, "other_bonds_changed": {"made": {"O–Zr": 2, "Zr–Br(Y)": 2}, "parted": {"O–Zr": 1}}, "gap_at_Γ_eV": {"r²SCAN+rVV10": 3.91, "PBE0-D3(BJ)": 5.78}}, "products": {"distances_Å": {"M–X": 2.34, "M–Y": 2.97, "Y–H": 4.24, "X–H": 0.97}, "Bader_charges": {"M": 2.64, "X": -1.34, "Y": -0.67, "H": 0.64}, "Y's_neighbours_Å": "Zr 2.89, Zr 2.93, Zr 2.97, Zr 2.98, Zr 3.00, Zr 3.33, Zr 3.35", "other_bonds_changed": {"made": {"O–Zr": 1, "Zr–Br(Y)": 4}}, "gap_at_Γ_eV": {"r²SCAN+rVV10": 4.0, "PBE0-D3(BJ)": 5.8}}, "atoms_about_M_at_the_top_Å": "Zr(M) 0.00 0.00 0.00; O 0.27 0.59 1.89; O 1.08 -0.80 -1.60; O 0.58 -1.76 0.99; O(X) -2.04 0.08 0.61; O 1.49 1.49 -0.47; H(H) -2.11 0.20 -1.03; O -1.00 2.08 -0.54; O -1.22 -2.01 -0.71; Br(Y) -1.59 0.14 -2.44; Zr -3.09 -1.54 -0.09; Zr -0.03 -2.35 -2.54; Zr -2.90 2.03 0.24; O -1.68 2.61 2.03; O -2.40 -2.53 1.51; O -4.26 0.29 -0.38; O -0.39 -0.04 -4.50; O -3.85 2.33 -1.69; O -4.13 -1.65 -1.94; O -3.64 1.15 -4.05; Zr -2.24 -0.15 -5.31", "rates": {"25 °C": {"log10_prefactor_per_s": 13.0, "log10_rate_once_there_per_s": 10.3, "log10_rate_at_1_bar_per_s": -68.2, "its_range_over_the_methods": [-76.0, -63.6], "free_energy_of_reaction_eV": 2.22}, "400 °C": {"log10_prefactor_per_s": 12.9, "log10_rate_once_there_per_s": 11.7, "log10_rate_at_1_bar_per_s": -27.8, "its_range_over_the_methods": [-31.3, -25.8], "free_energy_of_reaction_eV": 2.83}, "900 °C": {"log10_prefactor_per_s": 12.8, "log10_rate_once_there_per_s": 12.1, "log10_rate_at_1_bar_per_s": -14.0, "its_range_over_the_methods": [-16.0, -12.8], "free_energy_of_reaction_eV": 3.62}}}}, {"cell": 2, "atoms_M_and_X": [78, 17], "chosen_for": "a low top", "outcome": "Once put beside the bond, the molecule falls apart with no barrier. It was let go from a structure that the potential had relaxed with the molecule held together, which is no minimum, and which r²SCAN+rVV10 at 400 eV puts about 1.2 eV over the free gas. M and X stay bonded in the products.", "over_the_free_gas_and_the_bare_film_eV": {"products": {"r²SCAN+rVV10": -0.41, "r²SCAN": 0.09, "rev-vdW-DF2": -0.24, "PBE0-D3(BJ)": -0.49}}, "r²SCAN+rVV10": {"zero-point_energies_to_add_eV": {"products": 0.18}, "bare_film": {"M's_neighbours_Å": "O 1.94, O 2.11, O 2.13, O 2.16, O 2.23, O 2.31", "X's_neighbours_Å": "Zr 1.94, Zr 2.01", "angles_at_X_from_M_degrees": [150], "distances_Å": {"M–X": 1.94}, "Bader_charges": {"M": 2.65, "X": -1.24}, "gap_at_Γ_eV": {"r²SCAN+rVV10": 4.16, "PBE0-D3(BJ)": 6.01}}, "products": {"distances_Å": {"M–X": 2.05, "M–Y": 3.12, "Y–H": 3.76, "X–H": 1.0}, "Bader_charges": {"M": 2.66, "X": -1.33, "Y": -0.63, "H": 0.65}, "Y's_neighbours_Å": "Zr 2.77, Zr 2.89, Zr 3.12, Zr 3.22", "other_bonds_changed": {"made": {"O–Zr": 1, "Zr–Br(Y)": 3}}, "gap_at_Γ_eV": {"r²SCAN+rVV10": 3.71, "PBE0-D3(BJ)": 5.45}}, "atoms_about_M_in_the_products_Å": "Zr(M) 0.00 0.00 0.00; O(X) -0.34 -1.16 1.65; O 0.71 -1.55 -1.13; O 2.08 0.17 0.43; O 0.68 1.94 -0.60; O -1.61 1.40 0.58; O -1.83 -1.35 -0.63; H(H) -0.32 -2.08 1.28; O -1.44 0.70 -2.43; Br(Y) 0.42 1.26 2.82; O -0.21 -3.43 0.40; O 2.35 -2.30 1.53; Zr 1.72 -3.21 -0.19; O -2.99 -0.62 2.22; Zr -1.46 -1.63 3.54; O 2.68 2.86 1.70; O -2.16 -3.02 2.22; O 0.44 -2.65 3.79; O -1.99 0.44 4.22; Zr 1.24 4.03 2.60; Zr -1.45 -4.82 1.29; Zr -1.00 2.28 4.97; O 0.75 3.40 4.56", "rates": {"25 °C": {"free_energy_of_reaction_eV": 0.24}, "400 °C": {"free_energy_of_reaction_eV": 0.86}, "900 °C": {"free_energy_of_reaction_eV": 1.68}}}}, {"cell": 2, "atoms_M_and_X": [107, 39], "chosen_for": "a low top", "outcome": "The path has one saddle. With the final settings and zero-point energies next to no barrier is left, so it has no rate.", "over_the_free_gas_and_the_bare_film_eV": {"before the top": {"r²SCAN+rVV10": 1.17, "r²SCAN": 1.65, "rev-vdW-DF2": 1.21, "PBE0-D3(BJ)": 1.06}, "top": {"r²SCAN+rVV10": 1.22, "r²SCAN": 1.71, "rev-vdW-DF2": 1.27, "PBE0-D3(BJ)": 1.12}, "products": {"r²SCAN+rVV10": 0.04, "r²SCAN": 0.51, "rev-vdW-DF2": 0.22, "PBE0-D3(BJ)": -0.18}}, "barrier_eV": {"r²SCAN+rVV10": 0.05, "r²SCAN": 0.05, "rev-vdW-DF2": 0.06, "PBE0-D3(BJ)": 0.07}, "r²SCAN+rVV10": {"zero-point_energies_to_add_eV": {"before the top": 0.09, "top": 0.04, "products": 0.18}, "top's_imaginary_wavenumber_with_the_rest_of_the_film_held_per_cm": 403, "bare_film": {"M's_neighbours_Å": "O 1.96, O 2.04, O 2.09, O 2.11, O 2.18, O 2.30", "X's_neighbours_Å": "Zr 1.96, Zr 2.00", "angles_at_X_from_M_degrees": [146], "distances_Å": {"M–X": 1.96}, "Bader_charges": {"M": 2.64, "X": -1.28}, "gap_at_Γ_eV": {"r²SCAN+rVV10": 4.16, "PBE0-D3(BJ)": 6.01}}, "before the top": {"distances_Å": {"M–X": 2.08, "M–Y": 2.99, "Y–H": 1.44, "X–H": 2.1}, "Bader_charges": {"M": 2.62, "X": -1.33, "Y": -0.14, "H": 0.14}, "Y's_neighbours_Å": "H 1.44, Zr 2.99, Zr 3.35, Zr 3.37", "other_bonds_changed": {"made": {"O(X)–Zr": 1}}, "gap_at_Γ_eV": {"r²SCAN+rVV10": 3.96, "PBE0-D3(BJ)": 5.75}}, "top": {"distances_Å": {"M–X": 2.13, "M–Y": 2.96, "Y–H": 1.48, "X–H": 1.64}, "Bader_charges": {"M": 2.62, "X": -1.33, "Y": -0.27, "H": 0.25}, "other_bonds_changed": {"made": {"O(X)–Zr": 1}}, "gap_at_Γ_eV": {"r²SCAN+rVV10": 3.9, "PBE0-D3(BJ)": 5.67}}, "products": {"distances_Å": {"M–X": 2.7, "M–Y": 2.69, "Y–H": 2.47, "X–H": 0.98}, "Bader_charges": {"M": 2.6, "X": -1.36, "Y": -0.62, "H": 0.64}, "Y's_neighbours_Å": "Zr 2.69, Zr 2.78, Zr 3.05, Zr 3.17", "other_bonds_changed": {"made": {"O–Zr": 1, "O(X)–Zr": 1, "Zr–Br(Y)": 3}, "parted": {"O–Zr": 1}}, "gap_at_Γ_eV": {"r²SCAN+rVV10": 3.7, "PBE0-D3(BJ)": 5.43}}, "atoms_about_M_at_the_top_Å": "Zr(M) 0.00 0.00 0.00; O -0.28 1.87 0.75; O 0.63 -0.56 1.91; O -1.48 0.79 -1.29; O(X) 1.73 1.09 -0.59; O -0.91 -1.78 -0.85; O -1.92 -0.32 1.12; H(H) 2.45 -0.34 -0.95; Br(Y) 1.88 -1.42 -1.79; Zr 1.28 3.17 0.39; O 2.33 2.12 1.85; O 0.51 3.25 -1.65; O 3.09 -2.26 0.65; Zr 2.33 1.90 -2.46; O 3.17 3.07 -0.77; O 0.58 -3.11 -3.20; Zr 4.21 1.91 0.86; O 3.64 0.56 -3.23; O 4.91 0.30 -0.55", "rates": {"25 °C": {"free_energy_of_reaction_eV": 0.69}, "400 °C": {"free_energy_of_reaction_eV": 1.32}, "900 °C": {"free_energy_of_reaction_eV": 2.14}}}}, {"cell": 3, "atoms_M_and_X": [108, 28], "chosen_for": "low products", "outcome": "Once put beside the bond, the molecule falls apart with no barrier. It was let go from a structure that the potential had relaxed with the molecule held together, which is no minimum, and which r²SCAN+rVV10 at 400 eV puts about 1.7 eV over the free gas. M and X stay bonded in the products.", "over_the_free_gas_and_the_bare_film_eV": {"products": {"r²SCAN+rVV10": -0.49, "r²SCAN": -0.02, "rev-vdW-DF2": -0.26, "PBE0-D3(BJ)": -0.74}}, "r²SCAN+rVV10": {"zero-point_energies_to_add_eV": {"products": 0.18}, "bare_film": {"M's_neighbours_Å": "O 2.01, O 2.08, O 2.09, O 2.15, O 2.16, O 2.33, O 2.69", "X's_neighbours_Å": "Zr 1.96, Zr 2.01", "angles_at_X_from_M_degrees": [146], "distances_Å": {"M–X": 2.01}, "Bader_charges": {"M": 2.68, "X": -1.28}, "gap_at_Γ_eV": {"r²SCAN+rVV10": 3.95, "PBE0-D3(BJ)": 5.81}}, "products": {"distances_Å": {"M–X": 2.16, "M–Y": 3.03, "Y–H": 3.69, "X–H": 0.97}, "Bader_charges": {"M": 2.69, "X": -1.32, "Y": -0.63, "H": 0.61}, "Y's_neighbours_Å": "Zr 2.77, Zr 2.89, Zr 3.00, Zr 3.03", "other_bonds_changed": {"made": {"Zr–Br(Y)": 3}}, "gap_at_Γ_eV": {"r²SCAN+rVV10": 3.89, "PBE0-D3(BJ)": 5.76}}, "atoms_about_M_in_the_products_Å": "Zr(M) 0.00 0.00 0.00; O -1.01 -0.27 1.79; O -1.51 -0.29 -1.45; O -1.17 1.75 0.31; O 1.52 -0.42 1.44; O(X) 0.78 0.82 -1.85; O -0.43 -2.13 0.02; H(H) 0.64 0.22 -2.60; O 2.09 -1.49 -0.87; Br(Y) 2.15 2.12 0.17; Zr -1.81 0.02 -3.47; Zr 2.27 2.11 -2.60; O -0.31 -1.22 -3.97; O 1.77 0.80 -4.09; O 4.54 0.36 0.61; O -0.94 1.54 -4.44; Zr 1.36 4.94 -0.43; Zr 1.63 -1.10 -4.87; O 2.88 4.10 -1.78; O 2.98 4.85 0.96; Zr 4.61 3.64 0.25", "rates": {"25 °C": {"free_energy_of_reaction_eV": 0.16}, "400 °C": {"free_energy_of_reaction_eV": 0.78}, "900 °C": {"free_energy_of_reaction_eV": 1.58}}}}], "run_times": ["r²SCAN+rVV10 relaxation of the film alone, in VASP, 3 runs (108 atoms): 256 to 427 s each on 16 vCPUs (AMD EPYC, Intel Xeon).", "a search for the reaction's paths with the learned potential PET-MAD and D3(BJ), 3 runs (110 atoms): 6,813 to 7,349 s each on 8 vCPUs (AMD EPYC).", "r²SCAN+rVV10 search for the saddle and its two sides, in VASP, with the learned potential PET-MAD choosing the steps, 6 runs (110 atoms): 815 to 2,091 s each on 16 vCPUs (AMD EPYC, Intel Xeon).", "r²SCAN+rVV10 relaxation of the products, in VASP, with the learned potential PET-MAD choosing the steps, 6 runs (110 atoms): 242 to 916 s each on 16 vCPUs (AMD EPYC, Intel Xeon).", "single points in r²SCAN+rVV10, then rev-vdW-DF2, then r²SCAN, then PBE0-D3(BJ), in VASP, 14 runs (2 to 110 atoms): 338 to 8,502 s each on 16 vCPUs (AMD EPYC, Intel Xeon).", "r²SCAN+rVV10 vibrations of the reacting atoms, by finite differences, in VASP, 16 runs (108 to 110 atoms): 829 to 2,771 s each on 16 vCPUs (AMD EPYC, Intel Xeon).", "r²SCAN+rVV10 single points with no spin, opposed spins and as a triplet, in VASP, 8 runs (110 atoms): 678 to 1,107 s each on 16 vCPUs (AMD EPYC, Intel Xeon).", "r²SCAN+rVV10 relaxation of the film once the gas is taken out, in VASP, with the learned potential PET-MAD choosing the steps, 6 runs (108 atoms): 523 to 2,161 s each on 16 vCPUs (AMD EPYC, Intel Xeon).", "r²SCAN+rVV10 relaxation and vibrations of the free gas, in VASP (2 atoms): 370 s on 16 vCPUs (AMD EPYC)."]}